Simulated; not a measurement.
{"formula": "MnRu3Si2", "space_group": "P4/mmm", "property": "Mössbauer parameters", "of": {"nucleus": "99Ru"}, "method": {"name": "r²SCAN", "program": "dft", "known_error": "In our tests its isomer shifts missed 11 measured ones by 0.06 mm/s on average, of a range of 1.9."}, "notes": ["The parameters are for atoms at rest. Velocities are for the γ ray of 89.4 keV. The coupling is eQVzz, for the excited level's tabulated quadrupole moment Q of +231 mb (Stone, IAEA, INDC(NDS)-0833, 2021). A site's number counts its element's sites in the structure's order.", "The hyperfine field rests on the calculated magnetic order, leaves out its orbital and dipolar parts, which can be as large, and isn't given as a value. In our tests on two oxides, with parallel spins, it was 0.9 and 2.9 times the measured one.", "The isomer shift is against Ru metal, from the density at the nucleus by a straight line that is fitted to the measured shifts of 11 sites. Four of those are complex ions, which we calculated in salts of our own choice. We haven't compared this nucleus's calculated couplings with measured ones.", "The gradients are those of the magnetic state, whose order, uneven filling of the orbitals or slight distortion can give a site a gradient or an asymmetry that the structure's symmetry forbids.", "The remaining notes are on the crystal's structure and ground state.", "r²SCAN can give a metal moments that are too large, or that the real one lacks, and can choose the wrong order."], "caution": "The crystal's structure or ground state is in some doubt; see the notes after the results.", "values": {"sites": {"Ru1": {"isomer_shift_mm_per_s": -0.46, "quadrupole_coupling_mm_per_s": -0.18, "Vzz_1e21_V_per_m2": -2.33, "asymmetry": 0.03, "Vzz_axis": "along c (towards a neighbouring Ru)", "contact_hyperfine_field_T": null}, "Ru2": {"isomer_shift_mm_per_s": -0.3, "quadrupole_coupling_mm_per_s": 0.13, "Vzz_1e21_V_per_m2": 1.65, "asymmetry": 0.25, "Vzz_axis": "at 61° to its shortest bond (to Si)", "contact_hyperfine_field_T": null}}, "mean_isomer_shift_mm_per_s": -0.35}, "structure": {"cell": {"a": 2.92, "c": 8.953}, "sites": [["Mn", "1a", 0, 0, 0], ["Ru", "1d", 0.5, 0.5, 0.5], ["Ru", "2h", 0.5, 0.5, 0.1828], ["Si", "2g", 0, 0, 0.3335]], "relaxed_in": "r²SCAN", "starting_structure": "a calculated one from the Alexandria database"}, "ground_state": {"method": "r²SCAN", "program": "dft", "energy_above_hull_meV_per_atom": 61, "magnetic_order": "antiferromagnetic"}, "notes_on_the_results": {"notes": ["At Ru1, a coarser mesh of k-points changes the quadrupole coupling by 0.03 mm/s.", "At Ru1 the calculation gives a contact hyperfine field of zero.", "At Ru2, a coarser mesh of k-points changes the quadrupole coupling by 0.01 mm/s.", "At Ru2 the calculation gives a contact hyperfine field of size 8.3 T.", "By Löwdin's projections, Ru1's d orbitals hold 7.58 electrons, and dxy + dx²−y² − (dxz + dyz)/2 − dz² is +0.03, with z along the axis of Vzz; Ru2's d orbitals hold 7.58 electrons, and dxy + dx²−y² − (dxz + dyz)/2 − dz² is +0.02, with z along the axis of Vzz. These counts move charge from anions to cations, so they compare only between sites with like neighbours, and to about 0.03 electron. A positive imbalance makes Vzz more positive, but uneven p orbitals, which aren't counted, often outweigh it.", "The remaining notes are on the crystal's structure and ground state.", "In its magnetic order, a distortion shifts atoms by up to 0.01 Å, which is averaged out in the structure that is given."]}, "run_times": {"this_property": ["r²SCAN single point with electric field gradients, 2 runs (24 atoms, spin-polarised): 55 s (288 k-points) and 56 s (640 k-points) on 16 vCPUs.", "r²SCAN single point (24 atoms, 288 k-points, spin-polarised): 41 s on 16 vCPUs (AMD EPYC).", "Together these used 41 vCPU-minutes."]}}